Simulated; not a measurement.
{"formula": "NaPbPdF6", "space_group": "P4_2nm", "property": "orbital make-up of the electronic states", "method": {"name": "r²SCAN, with Löwdin's projections of the states", "program": "our DFT code", "known_error": "In our tests on 61 crystals, our DFT code and VASP agreed within 0.05 eV on a centre and 1 point on a share nine times in ten, but another choice of orbitals often changes a share by 10 to 60% of itself, and typically moves a centre by 0.1 eV, or by 0.3 for an early metal's d and 0.7 for a metal's p."}, "notes": ["Our DFT code projects the states on free atoms' orbitals, made orthogonal by Löwdin's method, and our own script averages over energy, so counts and shares are approximate.", "A shell's centre is the mean energy of the middle 80% of its filled states, over all its element's atoms, and its marks are the means around their 10% and 90% points. Its count includes its share of the bonds, so a formally empty shell has one too.", "What a shell has below the lowest energy that is counted, as in the 2s bands of N, O and F, is left out, so its count can be short.", "Energies are from the valence-band top, and states are counted down to −12 eV, or −17 for Pb 6s. A shell may have gaps between its marks, so its centre is a mean and needn't be a level. Weight in a distant band can pull a mark far out, and the centre too.", "The shares of the highest filled and the lowest empty state are means over any states that are degenerate with them. Those within 0.3 eV can differ, since a flatter band nearby can outweigh that state.", "The rest of the states lies in shells that aren't named, such as most elements' outer s, or in no orbital, as between the atoms. Most metals' empty p shells aren't projected on, so their neighbours' counts and shares take in part of that weight.", "These states are calculated without spin–orbit coupling, which would split Pb 6p.", "The remaining notes are on the crystal's structure and ground state.", "r²SCAN can choose the wrong magnetic order, or give one to a crystal that really has none."], "caution": "The crystal's structure or ground state is in some doubt; see the notes after the results.", "structure": {"cell": {"a": 5.183, "c": 10.631}, "sites": [["Na", "2a", 0, 0, 0], ["Pb", "2a", 0, 0, 0.3367], ["Pd", "2a", 0, 0, 0.6666], ["F", "4c", 0.1771, 0.1771, 0.8204], ["F", "4c", 0.1897, 0.1897, 0.5188], ["F", "4c", 0.2357, 0.2357, 0.1633]], "relaxed_in": "r²SCAN", "starting_structure": "a calculated one from the Alexandria database"}, "values": {"filled_shells": {"Pb 6s": {"electrons_per_atom": 1.9, "centre_eV": -5.26, "lower_mark_eV": -7.6, "upper_mark_eV": -0.9}, "Pb 6p": {"electrons_per_atom": 0.6, "centre_eV": -4.36, "lower_mark_eV": -5.9, "upper_mark_eV": -2.0}, "Pd 4d": {"electrons_per_atom": 7.9, "centre_eV": -3.06, "lower_mark_eV": -6.0, "upper_mark_eV": -0.8}, "F 2p": {"electrons_per_atom": 5.6, "centre_eV": -3.87, "lower_mark_eV": -5.7, "upper_mark_eV": -2.1}}, "shares_within_0.3_eV_of_the_valence_band_top_percent": {"Pd 4d": 48, "F 2p": 44, "Pb 6s": 3, "Pb 6p": 1, "the rest": 4}, "shares_within_0.3_eV_of_the_conduction_band_bottom_percent": {"Pd 4d": 52, "F 2p": 39, "Pb 6s": 2, "Pb 6p": 1, "the rest": 5}, "shares_of_the_highest_filled_state_percent": {"F 2p": 47, "Pd 4d": 41, "Pb 6s": 7, "Pb 6p": 1, "the rest": 3}, "shares_of_the_lowest_empty_state_percent": {"Pd 4d": 54, "F 2p": 37, "Pb 6p": 2, "the rest": 6}, "other_spins_edge_below_the_valence_band_top_eV": 0.64, "other_spins_edge_above_the_conduction_band_bottom_eV": 0.57, "top_and_bottom_have_opposite_spins": false}, "ground_state": {"method": "r²SCAN", "program": "our DFT code", "energy_above_hull_meV_per_atom": 61, "magnetic_order": "ferromagnetic", "kind_of_order_is_decided_in_this_method": false}, "notes_on_the_results": {"notes": ["The remaining notes are on the crystal's structure and ground state.", "The magnetic order is undecided, since the lowest states are too close to rank with confidence.", "Without a U, the gap in r²SCAN of a compound with moments on an open d shell can be several times too narrow."]}, "run_times": {"this_property": ["Our DFT code, r²SCAN single point with density of states (18 atoms, 108 k-points, 726-point k-mesh for the density of states, spin-polarised): 1.8 min on 16 vCPUs (Intel Xeon)."]}}